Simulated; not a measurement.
{"formula": "BaSb2Se4", "space_group": "P2_1/c", "property": "point defect", "of": {"defect": "Sb vacancy", "site": ["Sb", "4e", 0.3956, 0.0347, 0.5936]}, "method": {"name": "r²SCAN+rVV10 supercell at one k-point, searched from several starting structures in PBEsol, corrected for its size, and set against HSE06's band edges", "program": "VASP 6.6.1, with our DFT code for the band edges and the permittivity, and pydefect 0.10.1 for the correction"}, "notes": ["Charges from +1 to −3 were calculated, in a supercell of 112 atoms whose images lie 12.5 Å apart. There, at one mean-value k-point, away from Γ, VASP relaxed 46 defect structures with PBEsol, and then, with r²SCAN+rVV10, the best at each charge that the defect held. A relaxation stops, often at its first step in the second functional, once it is predicted to gain under 4 meV more in the first or 8 meV in the second, and that gain is counted. One that runs out of steps may have up to 50 meV left. The size correction (after Kumagai and Oba) uses a static permittivity of 17 to 50 by axis. Of three sites it is on the one that is lowest at a charge of −3, by 0.22 and 0.37 eV in PBEsol. Its other charges were started only there, and on another site its levels may differ. Of the four sites that Sb has, only three were calculated.", "At a charge of −1 or above, the vacancy's holes can bond the anions around it in many ways. So further starting structures brought those anions together, or moved one towards the empty site. The most promising new structures, if any, were also relaxed in r²SCAN+rVV10, and count where it finds them clearly lower. A still lower one isn't ruled out.", "Only the nearest neighbours are listed, so longer bonds may be left out.", "The remaining notes are on the crystal's structure and ground state.", "The gap in r²SCAN+rVV10 is typically 20 to 30% too narrow, by our tests."], "caution": "Some of these results are doubtful; see the notes after them.", "values": {"host_band_gap_eV": 1.64, "stable_charges": null, "transition_levels": [{"charges": "-2/-3", "above_valence_band_eV": null, "below_conduction_band_eV": null}], "formation_energy_with_fermi_level_at_valence_band_top_eV": {"+1": 0.52, "-1": 1.43, "-2": null, "-3": 2.87}, "formation_energy_with_fermi_level_in_mid_gap_eV": 0.4, "growth_for_these_energies": {"favours_the_defect": "most", "chemical_potentials_from_elements_at_0_K_eV": {"Sb": -0.77}, "in_equilibrium_with": ["elemental Se", "solid BaSe₃ from the Materials Project"]}, "opposite_growth": {"chemical_potentials_from_elements_at_0_K_eV": {"Sb": 0.0}, "in_equilibrium_with": ["elemental Sb"], "adds_to_formation_energy_eV": 0.77}}, "structure": {"cell": {"a": 8.572, "b": 20.863, "c": 12.495, "beta": 132.21}, "sites": [["Ba", "4e", 0.1572, 0.1913, 0.1053], ["Ba", "4e", 0.3378, 0.7039, 0.8951], ["Sb", "4e", 0.0106, 0.5058, 0.3551], ["Sb", "4e", 0.1611, 0.6224, 0.1422], ["Sb", "4e", 0.3773, 0.1108, 0.882], ["Sb", "4e", 0.3956, 0.0347, 0.5936], ["Se", "4e", 0.0168, 0.0362, 0.6654], ["Se", "4e", 0.1906, 0.6454, 0.3595], ["Se", "4e", 0.2017, 0.2172, 0.8564], ["Se", "4e", 0.2321, 0.1553, 0.5717], ["Se", "4e", 0.2343, 0.5879, 0.6787], ["Se", "4e", 0.3174, 0.7301, 0.1461], ["Se", "4e", 0.3643, 0.0584, 0.0695], ["Se", "4e", 0.3978, 0.0758, 0.3967]], "relaxed_in": "r²SCAN+rVV10", "starting_structure": "a measured one from the Crystallography Open Database"}, "ground_state": {"method": "r²SCAN+rVV10", "program": "our DFT code", "energy_above_hull_meV_per_atom": 0, "magnetic_order": "none"}, "notes_on_the_results": {"notes": ["Aligned by the mean electrostatic potential, HSE06's valence-band top lies 0.21 eV below r²SCAN+rVV10's, and its conduction-band bottom 0.16 eV above r²SCAN+rVV10's, whose gap is 1.27 eV with the supercell's settings. These values leave out spin–orbit coupling, which narrows the ground state's gap by 0.07 eV. Unless it is said below, a deep level stays put while those edges move, so its depth changes by that edge's shift.", "The level (−2/−3) isn't settled: at a charge of −2, the search for a trapped hole found only one that has at most a quarter of its orbital on any one atom, and whose depth this method can't give. Such a carrier can still be a small polaron that one atom shares with its neighbours. By r²SCAN or r²SCAN+rVV10, with the self-interaction taken out, most that we examined had over two thirds of their orbital on seven atoms. Whatever that state's energy, the charges −1 and −3 cross 0.72 eV above the valence-band top and 0.93 eV below the conduction-band bottom.", "At a charge of −3, its 5 nearest Se (at first 2.62 to 3.13 Å away) move by up to 0.3 Å outwards and 0.3 Å inwards. At a charge of −1, one Se atom nearby moves 1.2 Å towards the site, and then has 1 Se at 2.37 Å and 1 Sb at 2.71 Å. At a charge of +1, one Se atom nearby moves 1.8 Å towards the site, and then has 2 Se at 2.38 Å.", "The following capture's numbers are only for information, and aren't settled, since the energy of one of its two charges isn't. At a charge of +1 the defect can capture an electron from the conduction-band bottom, which frees 0.93 eV. The atoms then move, by 12.5 amu^½ Å in mass-weighted distance, and give 0.66 eV to phonons, so the emission peaks at 0.27 eV. Of that relaxation, 0.08 eV is the correction for the cell's size, mostly for the ions' polarisation beyond it. The motion and its forces are only those within the cell. By the forces that set off that motion, the phonons' mean energy is 12 meV, and so the Huang–Rhys factor is 57. That makes the band 0.21 eV wide at half its height in the cold, and 0.44 eV at 300 K. The two states' parabolas cross 0.03 eV up, which is the classical barrier to capture without light. Any error in HSE06's gap passes into these energies. This capture is at the level (+1/0), 0.71 eV above the valence-band top and 0.93 eV below the conduction-band bottom. That isn't among the levels above, since the state at a charge of 0 misses being stable by 0.26 eV where it comes nearest. In that state, with one unpaired electron and 52% of the atoms' spin on two Se, one Se atom nearby moves 1.4 Å towards the site, and then has 1 Se at 2.33 Å.", "These further numbers aren't settled. A state at a charge of −2 isn't counted, since a carrier might trap itself more deeply. If it is counted, then by r²SCAN+rVV10's own states, at +1, 0, −1, −2 and −3, the metastable (−2/−3) lies 0.31 eV above the valence-band top. A carrier in a wide orbital is counted from its band edge there, and moves with it from r²SCAN to HSE06. The energy of a hole in a wide orbital depends on the cell. At its one k-point, the perfect crystal's highest filled level lies 0.16 eV below the valence-band top. At a charge of −2 the search for a trapped hole found one that is bound by 0.53 eV, but only 24% of it lies on its leading atom. The distortion that traps the hole costs 0.26 eV, so that its light would peak at 0.85 eV.", "Whether a charge more positive than −2 is stable isn't known, since that turns on an energy that this method can't give.", "These numbers aren't settled, and are only for information. The charges that came out stable are +1, −1 and −3. With the Fermi level at the valence-band top, the formation energy came out at 1.24 eV at a charge of 0 and 2.65 eV or less at −2. A bound isn't a run's energy, but that of the next charge with a weakly bound carrier added. Counted from the valence-band top, the runs put the level (+1/−1) at 0.45 eV and the level (−1/−3) at 0.72 eV.", "With the Fermi level less than 0.69 eV below the conduction-band bottom its energy is below zero, so it would form until it had pushed the Fermi level back."], "on_the_method": {"known_error": "This sort of defect wasn't checked systematically, but donors' levels deeper than 0.1 eV were 0.4 eV from measured ones on average, and anion vacancies' 0.6 eV; formation energies were 0.5 eV off for Schottky and Frenkel pairs, nearly all in halides, and a like calculation of neutral oxygen vacancies was 0.8 eV off."}}, "run_times": {"this_property": ["Our DFT code, r²SCAN single point, 2 runs (56 atoms): 21 s (8 k-points) and 43 s (24 k-points) on 16 vCPUs (AMD EPYC).", "Our DFT code, r²SCAN single point with band energies, 6 runs (56 atoms, 8 k-points): from 32 s (bands at 11 k-points) to 1.9 min (bands at 53 k-points) on 16 vCPUs (AMD EPYC), summing to 7.0 min.", "Our DFT code, r²SCAN single point with band energies (56 atoms, 16 k-points, bands at 4 k-points): 3.2 min on 4 vCPUs (Intel Xeon).", "Our DFT code, HSE06 single point with band energies (56 atoms, 4 k-points, bands at 3 k-points): 95 min on 32 vCPUs (Intel Xeon).", "Our DFT code, r²SCAN DFPT Γ-point phonons, permittivity and Born charges with their ground state (56 atoms, 12 k-points, further k-points of its own for the field's response): 17 min on 16 vCPUs (AMD EPYC).", "Our DFT code, r²SCAN DFPT Γ-point phonons with their ground state (56 atoms, 36 k-points): 32 s on one H100 GPU.", "pydefect, finite-size charge corrections, 61 runs: 2 to 15 s each on 4 vCPUs, summing to 3.4 min.", "Its runs, timed or not, include those on the perfect crystal, and any on an element, but not those behind its hull of competing phases."]}}